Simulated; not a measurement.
{"material": "amorphous SiO₂/largely crystalline HfO₂ with an oxide layer of 75% Ti and 25% Be", "family": "dipole layers between amorphous silica and largely crystalline hafnia", "design": {"dopant": "Ti", "codopant": "Be", "share": 25}, "added_cations_1e14_per_cm2": {"Be": 1.81, "Ti": 5.44}, "method": "Learned potentials made this structure. NEP89 quenched the two films, and PET-MAD relaxed them, and then, with every mass set to 25 u, melted the middle of the stack at 5000 K, held it at 3200 K for 4.5 ps, cooled it to 1400 K in 9 ps and then to 100 K, and relaxed it. r²SCAN at 500 eV (PAW, Γ point, dipole correction) then relaxed it for up to 12 steps, towards 0.12 eV/Å. Atoms tagged 0 stayed where the potentials put them, and those tagged 2 moved as one body. The undoped stacks' and crystalline oxides' values were calculated beforehand in the DFT code, with the same PAW files. A threshold shift is the vacuum step of a blank, which is the same stack with a layer of HfO₂, less this stack's.", "check_against_measurements": "This method missed its check: for six elements, differences between mean shifts were 0.32 V off, where 0.25 was allowed and predicting no change gives 0.44. That supports a large change's direction, and not its size. The other quantities are unchecked. No measured shift was compared for Be. Measured with Ti alone, in other stacks: about +0.25 V for 1 nm of its oxide (Maeng et al., Applied Physics Letters 96, 082905, 2010).", "limits": "There is no silicon channel, gate metal or fixed charge, and the layer was put at the interface by hand. The potentials have no explicit long-range electrostatics. PET-MAD's energies favour large dipoles more than r²SCAN's do, so it probably exaggerates differences between layers. The slab's free faces can set its gap. The melt's height is fixed by an assumed volume for each oxide, which the added thickness mostly repeats.", "note": "This is one small glass. Its step scatters from glass to glass by 0.6 to 1.2 V, depending on the layer, so only the mean of many is a prediction. A state's shares are as the DFT code divides it among the atoms, and another division would give other shares.", "zero_of_the_shifts": "The blank only adds HfO₂ to HfO₂, which should shift nothing, yet its vacuum step lies 0.26 ± 0.05 V from that of the stack with no layer, for an unknown cause. So the zero of these shifts is unsure by about that much, and those from the blank were mostly more negative than the measured ones. This layer's mean shift is negative from the blank and positive from the stack with no layer, so the calculation doesn't show which way it moves a threshold.", "threshold_shift_of_all_cells_V": {"mean": -0.066, "standard_error": 0.066, "cells": 126, "mean_from_the_stack_with_no_layer": 0.199}, "r2SCAN": {"vacuum_step_hafnia_less_silica_eV": -0.866, "slab_gap_eV": 2.945, "highest_filled_state_shares": {"O": 0.95, "Si": 0.0, "Hf": 0.04, "Ti": 0.0, "Be": 0.0}, "lowest_empty_state_shares": {"O": 0.21, "Si": 0.01, "Hf": 0.0, "Ti": 0.78, "Be": 0.0}, "threshold_shift_V": -1.058, "largest_force_left_eV_per_angstrom": 0.104, "dopants": {"Be": {"effective_coordination_number": 3.16, "oxygen_bond_angstrom": 1.587, "share_of_its_oxygens_on_Si": 0.67, "share_of_its_oxygens_on_Hf": 0.17}, "Ti": {"effective_coordination_number": 4.35, "oxygen_bond_angstrom": 1.871, "share_of_its_oxygens_on_Si": 0.35, "share_of_its_oxygens_on_Hf": 0.65}}, "Si_O_Si_bridges": 40, "oxygens_on_one_Si": 16, "O_O_bonds": 0}, "structure_from_the_learned_potentials": {"cell_angstrom": [10.5, 10.5, 29.0], "elements": "O O O O O Si O Si O O O O Si O Si O Si O Si O O O O Si O Si Si Si O Si O O O Si O Si Si O Si Si O O Si O O Si O Si O O O O O O O Si Si O O O O Si O O O O O O Si O O Si O O O O Hf O Hf Hf Hf Hf O O O O O O O Hf O O O O O O Hf O Hf Hf O O O O O O Hf O O O O Hf O Hf O O O Hf O Hf O O O O Hf O O O O O Hf Hf Hf O O Hf Hf O O Hf O Hf Hf Hf O O O Ti Ti Ti O O Ti O O Be O O Ti Be O O O O Ti O", "tags": "1110100010101001100111111110100100011111110100100011001110100000010000101121112222212122212111212212111121221121212122222211221222121111121121121111111111111111111111", "positions_angstrom": [[4.249, 1.891, 10.33], [2.535, 7.715, 10.129], [6.108, 5.077, 11.326], [7.817, 4.798, 8.223], [0.263, 4.283, 12.341], [1.522, 1.25, 6.472], [5.402, 3.393, 7.966], [4.64, 0.647, 6.604], [5.882, 1.471, 12.696], [2.52, 8.545, 5.652], [3.809, 4.398, 10.039], [1.077, 5.396, 6.953], [4.531, 0.444, 9.706], [9.558, 6.74, 8.184], [8.636, 4.002, 7.067], [9.676, 0.915, 9.706], [1.958, 7.277, 11.546], [3.071, 0.876, 6.358], [10.462, 2.067, 8.826], [6.304, 9.51, 13.21], [0.479, 6.684, 11.336], [7.671, 6.782, 10.106], [4.346, 2.558, 14.656], [9.954, 5.486, 11.647], [10.231, 1.786, 12.107], [8.673, 7.508, 17.758], [1.558, 8.98, 15.836], [1.106, 8.886, 6.37], [8.581, 5.91, 12.395], [4.436, 5.568, 5.971], [0.708, 10.421, 5.91], [0.656, 3.007, 9.948], [4.964, 9.688, 5.97], [10.241, 6.297, 6.765], [1.336, 2.779, 5.867], [6.475, 0.107, 12.058], [3.653, 3.143, 11.079], [8.0, 0.36, 11.618], [5.438, 2.758, 13.502], [9.581, 0.494, 11.324], [2.955, 6.159, 12.282], [9.479, 4.953, 10.19], [2.011, 4.146, 6.499], [9.038, 4.27, 15.531], [1.316, 8.785, 7.996], [4.153, 4.334, 8.451], [2.284, 2.765, 11.828], [5.995, 3.208, 6.442], [0.04, 7.7, 5.987], [4.352, 5.691, 7.592], [2.316, 7.482, 15.718], [0.336, 9.043, 14.758], [7.597, 3.036, 6.336], [9.241, 5.176, 6.098], [3.117, 10.146, 9.632], [0.704, 2.929, 11.555], [7.195, 6.209, 11.575], [9.753, 3.099, 7.808], [6.223, 6.983, 12.711], [5.626, 4.54, 5.577], [3.855, 8.33, 7.891], [4.02, 8.399, 6.262], [4.667, 7.1, 5.525], [5.421, 1.825, 5.838], [1.115, 1.322, 8.018], [5.61, 10.249, 10.698], [2.792, 3.655, 7.852], [5.012, 0.698, 8.188], [2.661, 8.774, 8.914], [3.067, 4.83, 5.457], [4.522, 3.62, 12.383], [8.626, 5.834, 9.153], [5.465, 8.521, 15.74], [4.046, 2.931, 17.788], [2.258, 2.09, 23.541], [0.931, 5.592, 17.657], [4.012, 9.551, 19.459], [5.711, 5.65, 19.861], [7.508, 8.488, 23.114], [2.256, 5.902, 22.019], [0.507, 8.489, 23.117], [0.508, 3.238, 23.116], [7.508, 7.015, 21.726], [9.262, 0.304, 19.921], [0.507, 9.74, 21.532], [9.594, 7.209, 16.52], [0.508, 1.766, 21.727], [5.758, 7.343, 23.54], [0.508, 4.49, 21.534], [5.792, 7.295, 17.44], [9.255, 9.782, 23.488], [3.639, 0.311, 17.901], [2.318, 5.723, 19.8], [3.964, 8.343, 17.663], [9.256, 2.09, 23.54], [1.979, 2.886, 16.363], [4.008, 8.488, 23.118], [7.506, 1.765, 21.726], [6.111, 2.152, 17.783], [5.756, 5.902, 22.018], [5.935, 3.803, 16.45], [2.21, 3.204, 19.519], [5.548, 0.774, 16.307], [9.34, 5.586, 19.903], [2.257, 7.341, 23.543], [0.0, 3.243, 17.825], [5.756, 0.652, 22.016], [9.257, 7.341, 23.542], [5.714, 0.375, 19.821], [2.212, 0.414, 19.899], [4.005, 4.488, 21.535], [0.535, 9.666, 19.335], [7.507, 9.739, 21.531], [2.362, 7.035, 18.081], [4.005, 9.738, 21.533], [2.692, 10.086, 15.489], [2.255, 9.783, 23.491], [2.256, 0.653, 22.017], [0.507, 7.016, 21.728], [9.257, 0.653, 22.015], [5.757, 2.092, 23.541], [5.756, 4.534, 23.493], [0.364, 0.791, 18.078], [9.342, 8.338, 19.028], [7.507, 3.237, 23.117], [4.007, 1.766, 21.728], [2.238, 8.356, 19.615], [4.007, 7.014, 21.73], [7.505, 4.489, 21.534], [2.254, 4.532, 23.494], [7.537, 4.586, 19.444], [9.257, 5.902, 22.018], [7.411, 9.73, 19.335], [6.668, 3.742, 13.885], [4.011, 5.678, 17.625], [3.782, 3.927, 15.94], [4.113, 4.372, 19.388], [9.256, 4.531, 23.49], [9.314, 3.02, 19.982], [2.19, 1.796, 18.122], [5.758, 9.783, 23.49], [0.486, 4.447, 19.45], [0.419, 4.355, 16.162], [4.007, 3.237, 23.118], [5.787, 8.389, 19.285], [7.623, 6.233, 18.107], [8.414, 8.124, 14.334], [1.948, 6.477, 14.206], [4.364, 9.986, 16.308], [7.251, 4.603, 15.426], [4.46, 5.425, 14.373], [7.882, 3.23, 17.918], [9.241, 1.904, 18.602], [1.17, 8.818, 17.418], [1.847, 8.242, 12.846], [0.58, 9.161, 13.137], [7.457, 8.599, 17.461], [2.104, 4.846, 15.023], [6.72, 8.067, 14.292], [9.759, 7.667, 15.032], [7.678, 0.807, 18.087], [5.85, 3.212, 19.505], [6.721, 6.349, 15.588], [0.227, 6.444, 14.331], [4.766, 5.591, 12.668], [10.381, 9.744, 11.923]]}, "structure_after_r2SCAN": {"cell_angstrom": [10.5, 10.5, 29.0], "elements": "O O O O O Si O Si O O O O Si O Si O Si O Si O O O O Si O Si Si Si O Si O O O Si O Si Si O Si Si O O Si O O Si O Si O O O O O O O Si Si O O O O Si O O O O O O Si O O Si O O O O Hf O Hf Hf Hf Hf O O O O O O O Hf O O O O O O Hf O Hf Hf O O O O O O Hf O O O O Hf O Hf O O O Hf O Hf O O O O Hf O O O O O Hf Hf Hf O O Hf Hf O O Hf O Hf Hf Hf O O O Ti Ti Ti O O Ti O O Be O O Ti Be O O O O Ti O", "tags": "1110100010101001100111111110100100011111110100100011001110100000010000101121112222212122212111212212111121221121212122222211221222121111121121121111111111111111111111", "positions_angstrom": [[4.165, 1.922, 10.32], [2.58, 7.639, 10.042], [6.252, 5.184, 11.274], [7.817, 4.798, 8.223], [0.189, 4.234, 12.37], [1.522, 1.25, 6.472], [5.402, 3.393, 7.966], [4.64, 0.647, 6.604], [5.99, 1.609, 12.605], [2.52, 8.545, 5.652], [3.831, 4.45, 10.036], [1.077, 5.396, 6.953], [4.511, 0.48, 9.707], [9.558, 6.74, 8.184], [8.636, 4.002, 7.067], [9.629, 0.945, 9.666], [2.042, 7.253, 11.476], [3.071, 0.876, 6.358], [10.462, 2.067, 8.826], [6.232, 9.645, 13.212], [0.593, 6.594, 11.337], [7.755, 6.882, 10.067], [4.562, 2.763, 14.626], [9.986, 5.476, 11.643], [10.31, 1.718, 12.086], [8.905, 7.974, 17.669], [1.775, 9.368, 15.663], [1.106, 8.886, 6.37], [8.668, 6.034, 12.395], [4.436, 5.568, 5.971], [0.708, 10.421, 5.91], [0.677, 2.99, 9.959], [4.964, 9.688, 5.97], [10.241, 6.297, 6.765], [1.336, 2.779, 5.867], [6.491, 0.185, 12.034], [3.686, 3.21, 11.101], [8.035, 0.326, 11.61], [5.623, 2.91, 13.433], [9.596, 0.482, 11.263], [3.086, 6.258, 12.276], [9.463, 4.952, 10.201], [2.011, 4.146, 6.499], [9.213, 4.572, 15.416], [1.316, 8.785, 7.996], [4.153, 4.334, 8.451], [2.315, 2.9, 11.877], [5.995, 3.208, 6.442], [0.04, 7.7, 5.987], [4.352, 5.691, 7.592], [2.54, 7.86, 15.605], [0.55, 9.311, 14.576], [7.597, 3.036, 6.336], [9.241, 5.176, 6.098], [3.116, 10.133, 9.654], [0.728, 2.922, 11.57], [7.306, 6.352, 11.547], [9.753, 3.099, 7.808], [6.337, 7.16, 12.612], [5.626, 4.54, 5.577], [3.855, 8.33, 7.891], [4.02, 8.399, 6.262], [4.667, 7.1, 5.525], [5.421, 1.825, 5.838], [1.115, 1.322, 8.018], [5.618, 10.325, 10.683], [2.792, 3.655, 7.852], [5.012, 0.698, 8.188], [2.661, 8.774, 8.914], [3.067, 4.83, 5.457], [4.639, 3.725, 12.322], [8.626, 5.834, 9.153], [5.685, 8.785, 15.709], [4.29, 3.291, 17.685], [2.517, 2.633, 23.35], [1.183, 6.023, 17.449], [4.197, 10.034, 19.275], [5.934, 6.201, 19.588], [7.767, 9.03, 22.922], [2.515, 6.444, 21.827], [0.766, 9.031, 22.925], [0.767, 3.78, 22.925], [7.767, 7.557, 21.534], [9.516, 0.817, 19.75], [0.766, 10.282, 21.34], [9.825, 7.678, 16.444], [0.767, 2.309, 21.535], [6.017, 7.885, 23.349], [0.767, 5.032, 21.342], [6.011, 7.662, 17.489], [9.514, 10.324, 23.296], [3.753, 0.682, 17.658], [2.56, 6.232, 19.626], [4.192, 8.745, 17.577], [9.515, 2.633, 23.348], [2.201, 3.306, 16.206], [4.267, 9.03, 22.926], [7.765, 2.308, 21.534], [6.351, 2.497, 17.764], [6.016, 6.444, 21.827], [6.178, 4.094, 16.33], [2.438, 3.71, 19.335], [5.821, 1.06, 16.287], [9.601, 6.097, 19.712], [2.516, 7.884, 23.351], [0.21, 3.72, 17.648], [6.015, 1.195, 21.824], [9.516, 7.883, 23.35], [5.96, 0.954, 19.52], [2.475, 0.93, 19.721], [4.264, 5.03, 21.344], [0.772, 10.152, 19.161], [7.766, 10.281, 21.339], [2.578, 7.476, 17.928], [4.264, 10.28, 21.341], [2.931, 10.415, 15.251], [2.514, 10.325, 23.299], [2.515, 1.195, 21.825], [0.766, 7.558, 21.536], [9.516, 1.195, 21.824], [6.016, 2.634, 23.349], [6.015, 5.076, 23.301], [0.609, 1.255, 17.899], [9.572, 8.844, 18.913], [7.766, 3.78, 22.925], [4.266, 2.308, 21.536], [2.444, 8.86, 19.454], [4.266, 7.556, 21.538], [7.764, 5.031, 21.342], [2.513, 5.075, 23.302], [7.787, 5.05, 19.277], [9.516, 6.444, 21.826], [7.674, 10.215, 19.15], [6.903, 3.84, 13.747], [4.229, 6.069, 17.447], [4.048, 4.249, 15.815], [4.335, 4.82, 19.21], [9.516, 5.073, 23.298], [9.593, 3.515, 19.834], [2.422, 2.25, 17.964], [6.017, 10.326, 23.298], [0.721, 4.93, 19.26], [0.635, 4.779, 15.961], [4.266, 3.779, 22.926], [6.007, 8.921, 19.194], [7.885, 6.691, 17.994], [8.578, 8.41, 14.195], [2.056, 6.84, 14.154], [4.606, 10.323, 16.141], [7.439, 4.863, 15.238], [4.839, 5.55, 14.254], [8.095, 3.646, 17.839], [9.5, 2.386, 18.442], [1.386, 9.272, 17.242], [1.93, 8.339, 12.679], [0.695, 9.292, 12.965], [7.668, 9.024, 17.363], [2.409, 5.238, 14.867], [6.876, 8.233, 14.262], [9.903, 8.003, 14.952], [8.0, 1.232, 17.875], [6.082, 3.733, 19.389], [6.948, 6.627, 15.471], [0.344, 6.632, 14.408], [4.918, 5.725, 12.547], [10.433, 9.709, 11.736]]}, "run_times": ["melt and quench of 2 cells with the learned potential PET-MAD, 64 runs (166 atoms): 2,324 to 5,666 s each on 4 vCPUs (AMD EPYC, Intel Xeon).", "r²SCAN relaxation, 128 runs (166 atoms): 115 to 806 s each on 16 vCPUs (AMD EPYC, Intel Xeon).", "HSE06 single point, 4 runs (166 atoms): 637 to 804 s each on 16 vCPUs (AMD EPYC, Intel Xeon)."]}